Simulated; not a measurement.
{"formula": "ScCuAu", "space_group": "I4mm", "property": "plasma frequency and Fermi velocity", "method": {"name": "r²SCAN", "program": "The DFT code and BoltzTraP2 26.3.1", "known_error": "In our tests on 28 metals, its plasma frequencies missed the measured ones by 13% in the median and were mostly too high, most of all in the magnets Fe and FeSn, at 1.7 and 2.6 times the measured."}, "notes": ["BoltzTraP2 interpolated the bands from 338 irreducible k-points. The sums over the Fermi surface are at 300 K, without spin–orbit coupling. The plasma frequency is Drude's, unscreened. All electrons are taken to have one mean free path λ, which isn't calculated. Correlations that make electrons heavier are left out."], "structure": {"cell": {"a": 3.431, "c": 8.479}, "sites": [["Sc", "2a", 0, 0, 0], ["Cu", "2a", 0, 0, 0.3335], ["Au", "2a", 0, 0, 0.6683]], "relaxed_in": "r²SCAN", "starting_structure": "a calculated one from the Open Quantum Materials Database"}, "values": {"plasma_frequency_eV": 4.6, "rms_fermi_velocity_1e5_m_per_s": 6.36, "resistivity_times_mean_free_path_1e-16_ohm_m2": 15.5, "lowest_plasma_frequency_eV": 4.17, "highest_plasma_frequency_eV": 4.8, "resistivity_times_mean_free_path_along_best_axis_1e-16_ohm_m2": 14.9, "resistivity_times_mean_free_path_along_worst_axis_1e-16_ohm_m2": 16.8}, "ground_state": {"method": "r²SCAN", "program": "dft", "energy_above_hull_meV_per_atom": 9, "magnetic_order": "none"}, "notes_on_the_results": {"notes": ["The plasma frequency is 4.80 eV in the ab plane and 4.17 along c, with a root mean square of 4.60. On their own k-mesh, these sums have 0.33 states per eV and atom at the Fermi level.", "The resistivity times λ is 14.9 × 10⁻¹⁶ Ω m² in the ab plane and 16.8 along c, with a harmonic mean of 15.5."]}, "run_times": {"this_property": ["r²SCAN single point with band energies, 3 runs (3 atoms, 864 k-points): from 11 s (bands at 153 k-points) to 13 s (bands at 320 k-points) on 4 vCPUs (AMD EPYC), summing to 36 s.", "BoltzTraP2, band interpolation and Boltzmann transport, 2 runs (3 atoms, 2 bands): 6 s (153 irreducible k-points) and 6 s (338 irreducible k-points) on 4 vCPUs (AMD EPYC).", "Together these used 3.2 vCPU-minutes."]}}